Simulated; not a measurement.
{"formula": "Ni3In", "space_group": "Pm-3m", "property": "magnetic ground state among collinear orders", "method": {"name": "r²SCAN", "program": "dft", "known_error": "On metals of V to Ni other than oxides and halides in our tests, it told rightly whether a magnet has a net moment or is an antiferromagnet in 82 of 96, made strong magnets' net moments 14% too large on average, and gave moments to 13 of 22 that have no magnetic order."}, "notes": ["The moments are spins alone, and a site's is that within a sphere whose radius is about 0.4 of its atom's shortest bond.", "Moments that are too large can reverse the polarisation's sign, as they do in iron.", "A real form can lie above another if it is made at high pressure or temperature. DFT can also misrank two forms, as r²SCAN puts rutile above anatase, and hcp Co above bcc.", "In our tests r²SCAN made most magnetic metals' net moments too large, a few by over half. A weak moment can be several times too large, and even a large one may not be real."], "caution": "Some of these results are doubtful; see the notes after them.", "values": {"magnetic_order": "ferromagnetic", "kind_of_order_is_decided_in_this_method": true, "net_moment_μB_per_formula_unit": 0.92, "magnetisation_T": 0.21, "site_moments_μB": {"Ni": 0.36}, "spin_polarisation_at_fermi_level_percent": -65, "list_of_orders": [{"order": "parallel spins", "energy_meV_per_magnetic_atom": 0}, {"order": "spins opposed in 1/4 of the Ni–Ni pairs at 2.61 Å and half at 3.70 Å", "energy_meV_per_magnetic_atom": 21}, {"order": "spins opposed in none of the Ni–Ni pairs at 2.61 Å and 1/3 at 3.70 Å (0.2 μB on only 2/3 of the Ni)", "energy_meV_per_magnetic_atom": 26}, {"order": "no moments", "energy_meV_per_magnetic_atom": 28}]}, "structure": {"cell": {"a": 3.699}, "sites": [["Ni", "3c", 0, 0.5, 0.5], ["In", "1a", 0, 0, 0]], "relaxed_in": "r²SCAN", "starting_structure": "a calculated one from the Materials Project"}, "ground_state": {"method": "r²SCAN", "program": "dft", "energy_above_hull_meV_per_atom": 71}, "notes_on_the_results": {"notes": ["By their coarse meshes of k-points, the list's energies can be several meV off.", "The polarisation is averaged over about 0.1 eV, and is negative since it favours the minority spin.", "Another structure of this formula, one from the Materials Project in space group P6_3/mmc, lies 20 meV per atom below the crystal.", "This is the lowest state found from eight collinear starts. The list's distances and energies, per Ni, are from rougher runs with fewer k-points, on the structure relaxed from parallel spins. With the full k-points, and relaxed only where that promised a gain, the best other state of short period lies 25 meV per Ni higher. An order that turns over less often, as with two layers up and two down, lies closer to parallel spins, at +21 meV per Ni in the rougher runs, but isn't counted as the best other state."]}}